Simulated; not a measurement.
{"property": "charge levels of a point defect", "host": "zinc-blende CdTe", "formula": "CdTe", "space_group": "F-43m", "defect": "Cl on a site of Te", "symbol": "Cl_Te", "method": "The defects' values and the gaps are calculated by DFT, and not measured. The main ones are the hybrid HSE06's, with r²SCAN's beside them where those were obtained. The program is the DFT code, a plane-wave PAW code, at 420 eV, with one mean-value k-point in each supercell. In every functional the cell is held at r²SCAN's lattice, and the host's sites and the distances between them are r²SCAN's. At each charge r²SCAN relaxed many starts in the small cell (sites, bonds made or broken, spins and random moves), and the best of those in the main cell. HSE06 then relaxed the best few at the charges that might be stable, with further starts where a carrier might settle on one atom. Charged cells have Kumagai and Oba's correction (Phys. Rev. B 89, 195205), by our own code, with the static permittivity. Band edges are the perfect crystal's in the same functional, a hybrid's from a coarse mesh plus r²SCAN's change to a fine one, and they aren't shifted to the measured gap. As a check of the size, r²SCAN's lowest structures were relaxed again in the large cell. There is no spin–orbit coupling, dispersion term or vibrational energy. Each run's spin is collinear and fixed. Open shells with no net spin were tried only on dangling bonds in a covalent crystal, or where some moments had turned over by themselves. Holes on separate anions were mostly tried only with parallel spins, so their net spin is undecided.", "known_error": "Against 60 measured levels of pairs, most of them in Si and none a deep one in an oxide, this method's HSE06 missed by 0.09 eV on average and by at most 0.42, so close levels or spins may be in the wrong order, and 14 of the 60 came out metastable or at or beyond a band's edge. Against 18 measured binding energies HSE06 missed by 0.21 eV on average and by at most 0.74, nearly always binding too strongly. Other functionals' values weren't checked against measurements. Levels in wide-gap oxides and nitrides are probably less sure, since they move with the share of exact exchange. The large cell moved about 95% of r²SCAN's levels and bindings by 0.09 eV or less, though it tends to move a layered host's further. Searching 61 defects again, with three times the random moves, found a lower state in HSE06 for 5 of them, by 0.2 to 0.5 eV, and at 7 of 183 stable charges.", "definitions": "Each charge has the lowest sites, shape and spin that were found for it, so a level may join states on unlike sites. Levels are thermodynamic. Stable charges, structures and unlabelled values are HSE06's. A level at or just beyond an edge is of a localised state, and may lie inside the real gap, above all where HSE06's is too narrow. Another functional's values are for the same charges, from its own valence band, and may lie outside its own gap. They're left out where no such state was obtained in it, or its lowest isn't counted. A state isn't counted if a carrier has over 30% of its weight spread on the far half of the atoms, so shallow, hydrogen-like levels are missing, and such a donor or acceptor shows as charged across the gap. Nor is one in which the host breaks down at an extreme charge, by joining its anions with more holes than the parts bring or by further atoms leaving their sites, though most that have a milder charge's shape do count, as do most pairs with v_O at +2. Such states weren't searched in full. A state's energy is its cell's less the perfect cell's, with its electrons exchanged at the valence band's top and no reservoir for its atoms. Its nearest atoms are in Å from its middle. An atom's moment is the spin in its share of the cell, which can be a neighbour's dangling bond's. A small v is a vacancy.", "notes_with_values_in_HSE06_unless_they_name_another_method": [], "band_gap_eV": {"HSE06": 1.51, "r2SCAN": 1.17}, "stable_charges_in_HSE06": [1], "charge_transition_levels": [], "states": [{"method": "HSE06", "charge": 1, "stable_for_fermi_levels_eV": [0.0, 1.51], "net_spin_μB": 0, "structure": "One Cl lies on a 4-fold site of Te, with 4 Cd at 2.92 to 2.96 Å.", "energy_eV": {"HSE06": 5902.99}, "of_which_Kumagai_Oba_correction_eV": 0.063, "nearest_atoms": ["Cl 0.00 0.00 0.00", "Cd 1.69 -1.68 1.68", "Cd -1.70 1.70 1.69", "Cd -1.70 -1.69 -1.71", "Cd 1.70 1.71 -1.71"]}, {"method": "HSE06", "charge": -1, "stable_for_fermi_levels_eV": null, "net_spin_μB": 0, "structure": "One Cd lies between the sites, with 1 Cd at 2.73 Å, 2 Te at 2.96 Å and 1 Cl at 3.06 Å. One Cl lies between the sites, with 3 Cd at 2.60 to 3.06 Å. A 4-fold site of Cd is empty, 1.39 Å from the Cd and 3.39 Å from the Cl. A 4-fold site of Te is empty, 2.12 Å from the Cd and 1.15 Å from the Cl. The two empty sites are 2.84 Å apart. Those two atoms are 3.06 Å apart.", "energy_eV": {"HSE06": 5906.517}, "of_which_Kumagai_Oba_correction_eV": 0.124}], "search": {"charges_tried": [-1, 0, 1, 2, 3], "r2SCAN_relaxations_in_the_small_cell": 217, "r2SCAN_relaxations_in_the_main_cell": 15, "HSE06_relaxations": 4}, "host_crystal": {"lattice": "relaxed in r²SCAN", "primitive_cell_Å": ["3.2787 -3.2787 0.0000", "-3.2787 0.0000 -3.2787", "3.2787 3.2787 0.0000"], "atoms_Å": ["Cd 0.0000 0.0000 0.0000", "Te 1.6394 -1.6394 -1.6393"], "static_permittivity_in_r2SCAN_xx_yy_zz": [10.7, 10.7, 10.7], "supercells": {"small": {"atoms": 64, "nearest_image_Å": 13.1}, "main": {"atoms": 216, "nearest_image_Å": 19.7, "matrix": [[-3, -6, -3], [-3, 0, 3], [-3, 0, -3]], "k_point": [0.23, -0.23, -0.25]}, "large": {"atoms": 304, "nearest_image_Å": 24.1}}}, "run_times": ["search of many r²SCAN relaxations, four at a time, in the small cell, 5 runs (64 atoms): 1,183 to 5,098 s each on 16 vCPUs (AMD EPYC).", "r²SCAN relaxation, in the main cell, 16 runs: 7 to 37 s each on one H100.", "HSE06 band edges, in the primitive cell (2 atoms): 16 s on 32 vCPUs (AMD EPYC).", "r²SCAN band edges, in the primitive cell, 2 runs (2 atoms): 8 to 29 s each on 32 vCPUs (AMD EPYC).", "HSE06 relaxation, in the main cell, 5 runs: 29 to 126 s each on one H100.", "r²SCAN relaxation, in the large cell, 3 runs: 12 to 22 s each on one H100."]}